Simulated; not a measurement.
{"formula": "Fe2Se3S", "space_group": "Pm", "property": "dielectric response", "method": {"name": "r²SCAN perturbation theory, at 0 K", "program": "dft"}, "notes": ["In our tests on crystals that have gaps under 1.5 eV and no Pb or Bi, the electronic permittivity was up to 40% off.", "The indices and the reflectance, at normal incidence, hold well below the gap and above the vibrations, and the polarisability is by Clausius and Mossotti's relation. A single permittivity is a mean over directions, and the single index and the reflectance follow from the mean electronic permittivity. The principal indices are listed lowest first, and the birefringence is their spread.", "Tensors have x along a and y in the plane of a and b, and a Born tensor is that of the atom at its site's listed position, with a row for each direction of the field. An element's sites are numbered in the structure's order.", "The listed frequencies are harmonic, at Γ and transverse, with each degenerate set given once. Stability away from Γ wasn't calculated.", "The static permittivity is for a cell that keeps its shape, so it leaves out any part from a piezoelectric strain."], "caution": "Some of these results are doubtful; see the notes after them.", "structure": {"cell": {"a": 4.704, "b": 3.534, "c": 5.674, "beta": 91.01}, "sites": [["Fe", "1a", 0, 0, 0], ["Fe", "1b", 0.4848, 0.5, 0.4875], ["Se", "1a", 0.2013, 0, 0.6242], ["Se", "1a", 0.7759, 0, 0.3632], ["Se", "1b", 0.6998, 0.5, 0.869], ["S", "1b", 0.2789, 0.5, 0.1254]], "relaxed_in": "r²SCAN", "starting_structure": "a calculated one from the Open Quantum Materials Database"}, "values": {"static_permittivity": 22.7, "electronic_permittivity": 17.8, "ionic_permittivity": 4.96, "refractive_index": 4.22, "principal_refractive_indices": [3.929, 4.226, 4.477], "birefringence": 0.549, "reflectance_below_the_gap": 0.38, "electronic_polarisability_Å3_per_formula_unit": 19.1, "static_permittivity_tensor": [[26.2, 0, -0.5], [0, 17.8, 0], [-0.5, 0, 24.3]], "electronic_permittivity_tensor": [[19.9, 0, -0.5], [0, 15.4, 0], [-0.5, 0, 18.0]], "born_charges_e": [{"site": "Fe1", "mean": -3.98, "tensor": [[-4.44, 0, 0.25], [0, -3.08, 0], [0.84, 0, -4.43]]}, {"site": "Fe2", "mean": -4.02, "tensor": [[-4.28, 0, -0.23], [0, -3.06, 0], [-0.82, 0, -4.73]]}, {"site": "Se1", "mean": 1.96, "tensor": [[2.2, 0, 0.36], [0, 1.58, 0], [0.63, 0, 2.1]]}, {"site": "Se2", "mean": 2.04, "tensor": [[2.08, 0, 0.43], [0, 1.59, 0], [0.39, 0, 2.46]]}, {"site": "Se3", "mean": 2.0, "tensor": [[2.18, 0, -0.4], [0, 1.54, 0], [-0.51, 0, 2.28]]}, {"site": "S", "mean": 2.0, "tensor": [[2.26, 0, -0.42], [0, 1.43, 0], [-0.54, 0, 2.32]]}], "infrared_active_frequencies_cm-1": [158, 181, 195, 208, 239, 241, 245, 259, 278, 288, 294, 295, 342, 342, 368], "permittivity_that_each_adds": [0.02, 0.14, 0.0, 0.2, 0.06, 0.14, 0.23, 0.39, 0.61, 0.41, 0.0, 0.43, 0.7, 1.04, 0.59], "other_optical_frequencies_cm-1": [], "highest_polar_longitudinal_frequency_cm-1": 395}, "ground_state": {"method": "r²SCAN", "program": "dft", "energy_above_hull_meV_per_atom": 38, "magnetic_order": "none"}, "notes_on_the_results": {"notes": ["The k-mesh may be coarse for the vibrations. It wasn't refined further, since a small error in their forces would change the static permittivity by under 4%.", "The least direct gap is only 1.27 eV in r²SCAN, whose gaps are usually too narrow, so the electronic permittivity and the figures that grow with it may be too large. In our tests r²SCAN's ε∞ was 7% above measurement in GaAs, but 29% in Cu₂O, whose band edge has d states.", "Of the 4.96 that the ions add to the mean permittivity, 1.04 comes from the vibration at 342 cm⁻¹ (kinetic energy 47% Fe, 41% S and 11% Se), 0.70 from that at 342 cm⁻¹ (62% Fe, 26% S and 12% Se) and 0.61 from that at 278 cm⁻¹ (77% Fe and 18% Se). The lowest vibration that adds 0.1 or more is at 181 cm⁻¹ (89% Se), and adds 0.14. The polar vibrations' mean frequency, weighted by what each adds and taken over inverse squares, is 289 cm⁻¹.", "The lowest optical vibration's kinetic energy is 61% Se and 38% Fe, and the highest one's 72% S and 23% Fe.", "The remaining notes are on the crystal's structure and ground state.", "At its size, the gap in r²SCAN is typically 20 to 40% too narrow, by our tests, and can be under half the real one."], "on_the_method": {"known_error": "In our tests against measurements, in r²SCAN, electronic permittivities over 5, in transition metals' compounds, were typically 16% too high (12 crystals), and static ones from 20 to 40 were 16% off (20, mostly measured at room temperature)."}}, "run_times": {"this_property": ["r²SCAN DFPT Γ-point phonons, permittivity and Born charges with their ground state (6 atoms, 240 k-points, further k-points of its own for the field's response): 32 s on 16 vCPUs (AMD EPYC)."]}}